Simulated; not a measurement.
{"formula": "SrSiO3", "space_group": "P2_1/c", "property": "elastic stiffness", "method": {"name": "r²SCAN, from the stresses under strains of about 1% with the atoms relaxed, at 0 K", "program": "dft", "known_error": "In our tests of r²SCAN on semiconductors and insulators without moments, the bulk modulus was typically 6% from the measured one (167 crystals), and the shear modulus 4%, mostly too high (57)."}, "notes": ["The constants are the independent ones, in Voigt's notation, with x along a and y in the plane of a and b.", "The first three moduli are a polycrystal's, as Hill's means of Reuss's and Voigt's bounds, and they give the sound speeds and the Debye temperature. The hydrostatic bulk modulus is a single crystal's, in the limit of zero pressure. The minimum conductivity is Cahill's estimate of what vibrations alone would carry in the same solid fully disordered, at high temperature, and isn't the crystal's.", "An elastically stable crystal can still have unstable vibrations.", "The remaining notes are on the crystal's structure and ground state.", "The measured crystal that matches it was made under high pressure, and may be only metastable at normal pressure.", "A real form can lie above another if it is made at high pressure or temperature. DFT can also misrank two forms, as r²SCAN puts rutile above anatase, and hcp Co above bcc.", "The gap in r²SCAN is typically 20 to 30% too narrow, by our tests."], "caution": "The crystal's structure or ground state is in some doubt; see the notes after the results.", "structure": {"cell": {"a": 7.476, "b": 6.079, "c": 13.487, "beta": 117}, "sites": [["Sr", "4e", 0.2151, 0.0994, 0.1256], ["Sr", "4e", 0.2565, 0.5907, 0.3404], ["Si", "4e", 0.1586, 0.0881, 0.4081], ["Si", "4e", 0.4505, 0.6498, 0.1183], ["O", "4e", 0.0122, 0.6163, 0.8529], ["O", "4e", 0.0564, 0.176, 0.8997], ["O", "4e", 0.3072, 0.0898, 0.3441], ["O", "4e", 0.318, 0.0596, 0.5422], ["O", "4e", 0.3979, 0.629, 0.5471], ["O", "4e", 0.4333, 0.6737, 0.2312]], "relaxed_in": "r²SCAN", "starting_structure": "a measured one from the Crystallography Open Database"}, "values": {"bulk_modulus_GPa": 86.2, "shear_modulus_GPa": 45.1, "young_modulus_GPa": 115, "poisson_ratio": 0.28, "elastically_stable": true, "elastic_constants_GPa": {"C11": 166, "C12": 63.1, "C13": 47.4, "C22": 136, "C23": 50.6, "C33": 158, "C44": 39.3, "C55": 40.3, "C66": 51.2, "C15": -10.4, "C25": -9.5, "C35": 0.1, "C46": -8.1}, "density_g_per_cm3": 3.98, "hydrostatic_bulk_modulus_GPa": 85.4, "bulk_modulus_bounds_GPa": [85.4, 87.0], "shear_modulus_bounds_GPa": [44.1, 46.1], "universal_anisotropy_index": 0.25, "bulk_over_shear_modulus": 1.91, "young_moduli_along_x_y_z_GPa": [132, 104, 134], "linear_compressibilities_along_x_y_z_per_TPa": [3.32, 4.49, 3.9], "longitudinal_sound_speed_km_per_s": 6.06, "transverse_sound_speed_km_per_s": 3.37, "mean_sound_speed_km_per_s": 3.75, "debye_temperature_K": 467, "minimum_lattice_thermal_conductivity_W_per_m_K": 1.2}, "measured": ["Measured on SrSiO3 (Pm-3m): bulk modulus 211 GPa (diamond-anvil cell P-V data).", "Measured on SrSiO3 (hexagonal Sr3Si3O9): density 3.65 g/cm³ (single crystal).", "Measured on SrSiO3 (monoclinic, C2/c): density 3.65 g/cm³."], "ground_state": {"method": "r²SCAN", "program": "dft", "energy_above_hull_meV_per_atom": 26, "magnetic_order": "none"}, "notes_on_the_results": {"notes": ["The remaining notes are on the crystal's structure and ground state.", "The crystal lies 26 meV per atom above another structure of this formula, a measured one (COD 2006166) in space group C2/c."]}, "run_times": {"this_property": ["r²SCAN relaxation in a fixed cell for the elastic constants, 9 runs (40 atoms, 36 k-points): from 14 s (3 steps) to 41 s (6 steps) on 16 vCPUs (AMD EPYC), summing to 5.1 min."]}}